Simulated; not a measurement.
{"formula": "Cs2CdSnTe4", "space_group": "I-42m", "property": "refractive index and optical absorption", "method": {"name": "r²SCAN+rVV10 by independent particles, moved to HSE06's gap, without excitons, local fields, phonons or spin–orbit coupling", "program": "dft", "known_error": "In our tests on 54 crystals with direct gaps over 1.2 eV, it missed the refractive index measured below the gap by 3% on average, while Abbe numbers were about a quarter too high, and absorption near the edge was often only half the measured."}, "notes": ["If p, d or f levels of Te form a band edge, spin–orbit coupling mixes them, which can brighten a weak or forbidden transition, though not one that parity forbids.", "The onsets share the error of HSE06's gap. In our tests on 150 semiconductors to which it gave 1 to 4 eV, HSE06 missed the measured gap by 0.3 eV on average, and was up to about 1 eV too narrow in ionic ones.", "Coordinates of k are in the reciprocal axes of the conventional cell.", "The remaining notes are on the crystal's structure and ground state.", "Without spin–orbit coupling, a narrow gap in r²SCAN+rVV10 of a compound of Sb, Te, Hg or Tl can be too wide as well as too narrow.", "With spin–orbit coupling a gap in r²SCAN+rVV10 is usually too narrow, so it needn't be nearer the real one than the gap without."], "caution": "Some of these results are doubtful; see the notes after them.", "structure": {"cell": {"a": 9.097, "c": 7.504}, "sites": [["Cs", "4c", 0, 0.5, 0], ["Cd", "2a", 0, 0, 0], ["Sn", "2b", 0, 0, 0.5], ["Te", "8i", 0.165, 0.165, 0.2607]], "relaxed_in": "r²SCAN+rVV10", "starting_structure": "a calculated one, made by putting other elements into a structure from the Materials Project or the Crystallography Open Database and relaxing it with the learned potential PET-OMat"}, "values": {"refractive_index_at_long_wavelengths": 2.52, "electronic_permittivity": 6.36, "refractive_index_at_589_nm": 2.89, "refractive_index_at_589_nm_by_polarisation": {"across c": 2.77, "along c": 3.11}, "birefringence_at_long_wavelengths": 0.259, "birefringence_at_589_nm": 0.337, "abbe_number": null, "onset_of_direct_absorption_at_1_per_μm_eV": 2.33, "onset_above_band_gap_eV": 0.73, "onset_of_direct_absorption_at_10_per_μm_eV": 2.53, "direct_absorption_at_589_nm_per_μm": 0, "efficiency_of_an_ideal_solar_cell_0.5_μm_thick_by_direct_absorption_percent": 10.5}, "ground_state": {"method": "r²SCAN+rVV10", "program": "dft", "energy_above_hull_meV_per_atom": 0, "magnetic_order": "none"}, "notes_on_the_results": {"notes": ["Every transition is moved up by 0.50 eV, which makes the least direct gap 2.10 eV, as in HSE06. The band gap in HSE06 is 1.60 eV, and without phonons nothing is absorbed between the two.", "The transition across r²SCAN+rVV10's least direct gap, at the zone-boundary point k = (1, 0, 0), is forbidden or nearly so: its Kane energy 2|p|²/m is under 0.01 eV. The first transition at that point whose mean Kane energy is 1 eV or more lies 1.55 eV higher.", "The polarisations' onsets lie close together: their spread, from where one reaches 1 per μm to where all do, is 0.07 eV.", "Up to 9 eV, the mean ε₂, smoothed by 0.1 eV, has peaks of 4.9 at 2.7 eV, 4.9 at 3.2 eV, 11 at 4.4 eV and 9.2 at 6.2 eV.", "The mean index rises by 0.6738 from 656 to 486 nm, for an Abbe number of 2.8, which doesn't count, since the crystal absorbs at or near those wavelengths.", "Sunlight (AM1.5G) offers 25.3 mA/cm² above the band gap of 1.60 eV, of which a film 500 nm thick on a mirror, with no reflection at its front, absorbs 9.0 by direct transitions. With only the radiative loss of a perfect absorber with that gap, a film's efficiency would be 10.5%. With so indirect a gap a real film also absorbs with a phonon's help, as silicon does, and could be far more efficient.", "Spin–orbit coupling, which is left out, narrows the least direct gap by 0.07 eV, and may move the onsets by as much."]}, "run_times": {"this_property": ["HSE06 single point with band energies (8 atoms, 45 k-points, bands at 2 k-points): 39 s on 16 vCPUs (AMD EPYC).", "r²SCAN+rVV10 single point with independent-particle optics (8 atoms, 63 k-points, 111 bands, k·p interpolation between the k-points): 59 s on 4 vCPUs (Intel Xeon).", "r²SCAN+rVV10 single point with independent-particle optics (8 atoms, 63 k-points, 1 k-point for the optics, 18 empty bands): 30 s on 4 vCPUs (Intel Xeon).", "Together these used 16 vCPU-minutes."]}}